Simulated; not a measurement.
{"formula": "Rb2MoOBr5", "space_group": "I4mm", "property": "altermagnetism and spin splitting", "method": {"name": "r²SCAN+U+rVV10 (U = 2.7 eV on Mo)", "program": "dft", "known_error": "Its classing of a given order agreed with a second analysis for all 137 antiferromagnets in our tests, so it is as sure as the calculated order and structure."}, "notes": ["In the calculated order, spins are opposed in half of the Mo–Mo pairs at 7.25 Å and in all at 7.43 Å. The real crystal's pattern can be another.", "The remaining notes are on the crystal's structure and ground state.", "r²SCAN+U+rVV10 can choose the wrong magnetic order, or give one to a crystal that really has none.", "A U can give moments to a compound with one d electron that really has none, as it does the metal SrVO₃, and VO₂, whose ions really pair."], "caution": "The crystal's structure or ground state is in some doubt; see the notes after the results.", "structure": {"cell": {"a": 7.427, "c": 9.984}, "sites": [["Rb", "4b", 0, 0.5, 0], ["Mo", "2a", 0, 0, 0.2273], ["O", "2a", 0, 0, 0.0592], ["Br", "2a", 0, 0, 0.4983], ["Br", "8c", 0.2436, 0.2436, 0.2505]], "relaxed_in": "r²SCAN+U+rVV10 (U = 2.7 eV on Mo)", "starting_structure": "a guess, made by putting other elements into another crystal's structure, and relaxing or resizing it with learned potentials"}, "values": {"is_altermagnet": false, "largest_spin_moment_within_a_sphere_μB": 0.43}, "ground_state": {"method": "r²SCAN+U+rVV10", "program": "dft", "energy_above_hull_meV_per_atom": 13, "magnetic_order": "antiferromagnetic"}, "notes_on_the_results": {"notes": ["It isn't an altermagnet, since a translation takes one spin's atoms to the other's, which makes the two spins' bands the same at every k-point. None of the orders that were searched is one.", "The remaining notes are on the crystal's structure and ground state.", "The gap in r²SCAN+U+rVV10 may be too narrow, but a U on Mo or W can also open a gap in a crystal that is really a metal."]}}